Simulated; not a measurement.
{"formula": "CsCuMnBr6", "space_group": "P1", "property": "relaxed structure and formation energy", "method": {"name": "r²SCAN+U+rVV10 (U = 3 eV on Cu and 1.7 eV on Mn)", "program": "dft", "known_error": "On oxides, oxysalts and halides of mono- and divalent Cu in our tests, each left out of the fit of its elements' energies, it missed measured formation enthalpies by 0.02 eV per atom on average. Its competing phases and elements may have used any of our builds. Put on one zero, their energies agreed within 0.13 meV per atom in nine of ten, but about one magnetic run in fifty ended in another state."}, "notes": ["A learned potential took the relaxation's first steps, and DFT finished it. No distortion of lower symmetry was looked for, except any that an order of spins or orbitals brings, so the crystal may be unstable against one.", "The hull is built from a list of measured and predicted phases of these elements, in the same method. Most of those were relaxed by a learned potential and then loosely by DFT, which in a few left the potential's cell as it was.", "The energies of the metals with a U, and of O₂, F₂ and Cl₂, each have a shift that is fitted to measured formation enthalpies.", "A label such as Br1 counts that element's sites, in the structure's order.", "The formation energy is relative to bcc Cs, Cu's fitted energy, Mn's fitted energy and solid Br₂.", "Our list of phases has no other structure of this formula, so none was compared.", "In our tests on five chlorides and bromides, the gap in r²SCAN with a U was up to 1.5 eV too narrow.", "r²SCAN+U+rVV10 can choose the wrong magnetic order, or give one to a crystal that really has none.", "Where Cu is beyond divalent, the gap and the moments can be false: r²SCAN with a U gave both to LaCuO₃, whose films are paramagnetic metals (Wang et al., arXiv:2504.07369, 2025)."], "caution": "Some of these results are doubtful; see the notes after them.", "values": {"formation_energy_eV_per_atom": -0.987, "energy_above_hull_meV_per_atom": 77, "band_gap_eV": 0.34, "gap_is_direct": false, "least_direct_gap_eV": 0.47, "density_g_per_cm3": 4.52, "volume_Å3_per_atom": 29.86, "magnetic_order": "ferrimagnetic", "kind_of_order_is_decided_in_this_method": false, "net_moment_μB_per_formula_unit": 3.0, "dimensions_of_bonding": 3, "is_polar": true, "nearest_neighbours_Å": {"Cu–Br": 2.41, "Mn–Br": 2.43, "Cs–Br": 3.56}, "neighbours": {"Cs": "11 Br at 3.56 to 4.07 Å and 1 Cu at 3.68 Å [2 more Br at 4.63 Å]", "Cu": "5 Br at 2.41 to 2.61 Å [CuBr₅ square pyramid]", "Mn": "6 Br at 2.43 to 2.83 Å [MnBr₆ octahedron, uneven bonds, angles 81 to 98°]", "Br1 and Br4": "1 Cu at 2.41 to 2.45 Å, 1 Mn at 2.72 to 2.83 Å (Cu–Br–Mn 93 to 158°) and 2 Cs at 3.56 to 3.98 Å", "Br2": "1 Cu at 2.45 Å, 1 Mn at 2.53 Å (Cu–Br–Mn 93°) and 1 Cs at 3.74 Å", "Br3": "1 Mn at 2.43 Å and 2 Cs at 3.65 and 3.79 Å", "Br5 and Br6": "1 Mn at 2.48 to 2.49 Å, 1 Cu at 2.54 to 2.61 Å (Mn–Br–Cu 91 to 95°) and 2 Cs at 3.62 to 4.07 Å"}, "shortest_distances_of_other_pairs_Å": {"Cu–Mn": 3.62}, "lowest_mixture_of_other_formulas": [{"formula": "CsMnBr3", "space_group": "P6_3/mmc", "share_of_atoms": 0.37, "formation_energy_eV_per_atom": -1.643, "structure_is_from": "the Materials Project"}, {"formula": "CuBr2", "space_group": "C2/m", "share_of_atoms": 0.333, "formation_energy_eV_per_atom": -0.451, "structure_is_from": "the Materials Project"}, {"formula": "CsBr4", "space_group": "P2_1/c", "share_of_atoms": 0.185, "formation_energy_eV_per_atom": -0.894, "structure_is_by_analogy": true}, {"formula": "MnBr2", "space_group": "P-3m1", "share_of_atoms": 0.111, "formation_energy_eV_per_atom": -1.259, "structure_is_from": "the Materials Project"}], "energy_above_that_mixture_meV_per_atom": 77}, "structure": {"cell": {"a": 6.415, "b": 6.699, "c": 6.641, "alpha": 94.02, "beta": 102.01, "gamma": 103.96}, "sites": [["Cs", "1a", 0, 0, 0], ["Cu", "1a", 0.8713, 0.4346, 0.2764], ["Mn", "1a", 0.4636, 0.5355, 0.5451], ["Br", "1a", 0.2106, 0.5817, 0.1775], ["Br", "1a", 0.5462, 0.2231, 0.3728], ["Br", "1a", 0.4154, 0.8343, 0.7412], ["Br", "1a", 0.6645, 0.4056, -0.0836], ["Br", "1a", 0.8011, 0.7561, 0.4684], ["Br", "1a", 1.1028, 0.3112, 0.5755]], "relaxed_in": "r²SCAN+U+rVV10 (U = 3 eV on Cu and 1.7 eV on Mn)", "before_relaxation": {"source": "a calculated one from the Alexandria database", "space_group": "P1", "cell": {"a": 6.495, "b": 7.669, "c": 7.797, "alpha": 91.87, "beta": 104.67, "gamma": 106.48}, "sites": [["Cs", "1a", 0, 0, 0], ["Cu", "1a", 0.6847, 0.4483, 0.3603], ["Mn", "1a", 0.2943, 0.5459, 0.5926], ["Br", "1a", 0.0346, 0.6369, 0.3147], ["Br", "1a", 0.3581, 0.2742, 0.457], ["Br", "1a", 0.3771, 0.777, 0.836], ["Br", "1a", 0.6094, 0.2185, 0.1217], ["Br", "1a", 0.6404, 0.7159, 0.5188], ["Br", "1a", 0.9855, 0.3461, 0.6744]]}}, "notes_on_the_results": {"notes": ["The crystal's relaxation moved far from the starting structure.", "Through its 5 Br, Cu shares edges with 2 Mn, and a corner with 1 Mn. Through its 6 Br, Mn shares edges with 2 Cu, and a corner with 1 Cu. That count leaves out Cs.", "The magnetic order is undecided, since the lowest states are too close to rank with confidence.", "The gap depends on the order: in r²SCAN+U+rVV10 and on the same k-points, another state, with opposed spins and no net moment, has a gap that is 0.13 eV wider.", "Occupations of the d shells' natural orbitals, out of 1 for each spin, with U = 3 eV on Cu and 1.7 eV on Mn: Cu, majority 1.00 × 4, 0.99 and minority 1.00 × 3, 0.99, 0.60; Mn, majority 1.00 × 3, 0.98, 0.73 and minority 0.23, 0.14, 0.06, 0.05, 0.04.", "The electrons with a U may settle in several states, and this is the lowest that a search found in this cell.", "The band gap is indirect, from a point near k = (0.39, 0.19, 0.26) to a point near k = (−0.41, 0.42, 0.18). Both edges of the gap belong to the majority spin. The least direct gap within one spin lies at a point near k = (−0.5, 0.4, 0.21). Here k is in the reciprocal axes of the conventional cell."]}, "run_times": {"relaxation_and_ground_state": ["The learned potential PET-OMat, first guess at the structure, which DFT may not use (9 atoms): 8 s on 4 vCPUs (AMD EPYC).", "r²SCAN+U+rVV10 single point, 47 runs (spin-polarised): from 6 s (9 atoms, 48 k-points, light settings) to 49 s (18 atoms, 24 k-points, light settings) on 16 vCPUs, summing to 13 min.", "r²SCAN+U+rVV10 single point, 2 runs (9 atoms, 18 k-points, spin-polarised, light settings): 10 to 17 s each on 4 vCPUs.", "r²SCAN+U+rVV10 search for the lowest filling of the orbitals, 2 runs (9 atoms, spin-polarised, light settings): 36 s (18 k-points) and 52 s (12 k-points) on 4 vCPUs (Intel Xeon).", "r²SCAN+U+rVV10 relaxation, 4 runs (spin-polarised): from 27 s (9 atoms, 80 k-points, 2 steps) to 1.8 min (9 atoms, 60 k-points, 17 steps) on 16 vCPUs (Intel Xeon), summing to 4.4 min.", "r²SCAN+U+rVV10 single point with band energies, 3 runs (9 atoms, 144 k-points, spin-polarised): from 26 s (bands at 15 k-points) to 64 s (bands at 246 k-points) on 16 vCPUs (Intel Xeon), summing to 2.0 min.", "Together these used 5.3 vCPU-hours."]}}